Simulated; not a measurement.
{"formula": "CsNa2Fe3(P2O7)2Cl", "space_group": "C2/c", "property": "magnetic ground state among collinear orders", "method": {"name": "r²SCAN+U (U = 2.5 eV on Fe)", "program": "dft", "known_error": "On oxides and halides with a U in our tests, it told rightly whether a magnet has a net moment or is an antiferromagnet in 158 of 184, missed measured ordered moments by 0.3 μB on average, and gave an order to 10 of 11 that really have none. Its competing phases and elements may have used any of our builds. Put on one zero, their energies agreed within 0.13 meV per atom in nine of ten, but about one magnetic run in fifty ended in another state."}, "notes": ["The moments are spins alone, and a site's is that within a sphere whose radius is about 0.4 of its atom's shortest bond.", "A label such as Fe1 counts that element's sites, in the structure's order.", "In our tests on oxides, the gap in r²SCAN with a U missed measured ones by 0.5 eV on average, and was about as often too wide as too narrow."], "caution": "Some of these results are doubtful; see the notes after them.", "values": {"magnetic_order": "antiferromagnetic", "kind_of_order_is_decided_in_this_method": true, "net_moment_μB_per_formula_unit": 0.0, "site_moments_μB": {"Fe1": [3.34, -3.34], "Fe2": [3.46, -3.46], "O1": [0.03, -0.03], "O3": [0.04, -0.04, 0.0]}, "list_of_orders": [{"order": "the ground state's order (spins opposed in half of the Fe1–Fe2 pairs at 3.62 Å, half at 4.14 Å, none of the Fe2–Fe2 pairs at 4.94 Å, all of the Fe1–Fe1 pairs at 5.24 Å and all of the Fe2–Fe2 pairs at 5.69 Å)", "energy_meV_per_magnetic_atom": -8.0}, {"order": "spins opposed in none of the Fe1–Fe2 pairs at 3.62 Å, all at 4.14 Å, all of the Fe2–Fe2 pairs at 4.94 Å, all of the Fe1–Fe1 pairs at 5.24 Å and none of the Fe2–Fe2 pairs at 5.69 Å", "energy_meV_per_magnetic_atom": -6.4}, {"order": "spins opposed in all of the Fe1–Fe2 pairs at 3.62 Å, none at 4.14 Å, none of the Fe2–Fe2 pairs at 4.94 Å, all of the Fe1–Fe1 pairs at 5.24 Å and none of the Fe2–Fe2 pairs at 5.69 Å", "energy_meV_per_magnetic_atom": -6.3}, {"order": "parallel spins", "energy_meV_per_magnetic_atom": 0}]}, "structure": {"cell": {"a": 20.914, "b": 5.235, "c": 13.769, "beta": 118.62}, "sites": [["Cs", "4a", 0, 0, 0], ["Na", "8f", 0.221, 0.0349, 0.1517], ["Fe", "4e", 0, 0.5625, 0.25], ["Fe", "8f", 0.1543, 0.0111, 0.8432], ["P", "8f", 0.12, 0.4863, 0.6748], ["P", "8f", 0.1587, 0.4761, 0.4928], ["O", "8f", 0.0416, 0.4966, 0.6519], ["O", "8f", 0.1081, 0.4762, 0.0509], ["O", "8f", 0.119, 0.3714, 0.8859], ["O", "8f", 0.158, 0.1885, 0.4738], ["O", "8f", 0.155, 0.7754, 0.214], ["O", "8f", 0.1685, 0.2979, 0.2457], ["O", "8f", 0.2324, 0.4187, 0.0734], ["Cl", "4e", 0, 0.0375, 0.25]], "relaxed_in": "r²SCAN+U (U = 2.5 eV on Fe)", "starting_structure": "a measured one from the Crystallography Open Database"}, "ground_state": {"method": "r²SCAN+U", "program": "dft", "energy_above_hull_meV_per_atom": 0}, "notes_on_the_results": {"notes": ["By their coarse meshes of k-points, the list's energies can be several meV off.", "Spins are opposed in half of the Fe1–Fe2 pairs at 3.62 Å and in half at 4.14 Å. The pairs that Cl bridges at over 140° are Fe–Cl–Fe at 5.24 Å (180°) and 5.69 Å (170°), all opposed.", "This is the lowest state found from 26 collinear starts. The list's distances and energies, per Fe, are from rougher runs with fewer k-points, on the structure relaxed from parallel spins. With the full k-points, and relaxed only where that promised a gain, this state lies 8.0 meV per Fe below parallel spins. Relaxing this order promised next to no gain, so its structure is the one to which the parallel start relaxed. The list leaves out further states, from −6.2 up.", "The electrons with a U may settle in several states, and this is the lowest that a search found in this cell."]}}